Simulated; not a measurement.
{"formula": "La3Ru2Au", "space_group": "P4/mmm", "property": "orbital make-up of the electronic states", "method": {"name": "r²SCAN, with Löwdin's projections of the states", "program": "our DFT code", "known_error": "In our tests on 61 crystals, our DFT code and VASP agreed within 0.05 eV on a centre and 1 point on a share nine times in ten, but another choice of orbitals often changes a share by 10 to 60% of itself, and typically moves a centre by 0.1 eV, or by 0.3 for an early metal's d and 0.7 for a metal's p."}, "notes": ["Our DFT code projects the states on free atoms' orbitals, made orthogonal by Löwdin's method, and our own script averages over energy, so counts and shares are approximate.", "A shell's centre is the mean energy of the middle 80% of its filled states, over all its element's atoms, and its marks are the means around their 10% and 90% points. Its count includes its share of the bonds, so a formally empty shell has one too.", "Energies are from the Fermi level, and states are counted down to −12 eV, or −17 for La 5d. A shell may have gaps between its marks, so its centre is a mean and needn't be a level. Weight in a distant band can pull a mark far out, and the centre too.", "Densities of states are of both spins, and are converged to about 5%, except beside narrow peaks and in dips. Those at the Fermi level are averaged over about 0.1 eV, so beside a steep edge they take in its tail.", "The rest of the states lies in shells that aren't named, such as most elements' outer s, or in no orbital, as between the atoms. Most metals' empty p shells aren't projected on, so their neighbours' counts and shares take in part of that weight.", "The d shell of La is wide enough to take in part of the neighbours' states, so its weight in the filled states and at the Fermi level can be too high.", "The f shell of La is empty in the free atom, so its count is mixed in from other states, and its weight in the filled states and at the Fermi level depends much on the projection.", "These states are calculated without spin–orbit coupling, which would split Au 5d."], "values": {"filled_shells": {"La 5d": {"electrons_per_atom": 2.2, "centre_eV": -2.21, "lower_mark_eV": -4.6, "upper_mark_eV": -0.7}, "La 4f": {"electrons_per_atom": 0.2, "centre_eV": -1.56, "lower_mark_eV": -3.5, "upper_mark_eV": -0.5}, "Ru 4d": {"electrons_per_atom": 7.4, "centre_eV": -1.66, "lower_mark_eV": -2.7, "upper_mark_eV": -0.9}, "Au 5d": {"electrons_per_atom": 9.6, "centre_eV": -4.87, "lower_mark_eV": -5.3, "upper_mark_eV": -4.1}}, "states_at_the_fermi_level_per_eV_per_atom": 0.36, "mean_states_per_eV_per_atom_in_ranges_from_the_fermi_level": {"−1.5 to 0 eV": 1.12, "−0.3 to 0 eV": 0.38, "0 to 0.3 eV": 0.46, "0 to 1.5 eV": 0.85}, "shares_at_the_fermi_level_percent": {"La 5d": 40, "Ru 4d": 31, "La 4f": 5, "Au 5d": 1, "the rest": 22}, "states_at_the_fermi_level_per_eV_per_atom_of_its_element": {"La 5d": 0.29, "La 4f": 0.039, "Ru 4d": 0.33, "Au 5d": 0.031}}, "structure": {"cell": {"a": 3.537, "c": 11.421}, "sites": [["La", "1a", 0, 0, 0], ["La", "2g", 0, 0, 0.3137], ["Ru", "2h", 0.5, 0.5, 0.1649], ["Au", "1d", 0.5, 0.5, 0.5]], "relaxed_in": "r²SCAN", "starting_structure": "a calculated one from the Alexandria database"}, "ground_state": {"method": "r²SCAN", "program": "our DFT code", "energy_above_hull_meV_per_atom": 80, "magnetic_order": "none"}, "notes_on_the_results": {"notes": ["Within 1.5 eV of the Fermi level the density of states, per eV and atom and averaged over about 0.1 eV, is highest (2.48) at −1.35 eV. It stays above half of that from −2.43 to −0.93 eV, which reaches beyond those 1.5 eV. Within 1.5 eV of the Fermi level it is lowest (0.35) at −0.05 eV."]}, "run_times": {"this_property": ["Our DFT code, r²SCAN single point with density of states (6 atoms, 300 k-points, 2,166-point k-mesh for the density of states): 43 s on 4 vCPUs (AMD EPYC)."]}}